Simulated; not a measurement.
{"formula": "SnTaO3", "space_group": "C2", "property": "plasma frequency and Fermi velocity", "method": {"name": "r²SCAN", "program": "The DFT code and BoltzTraP2 26.3.1", "known_error": "In our tests on 28 metals, its plasma frequencies missed the measured ones by 13% in the median and were mostly too high, most of all in the magnets Fe and FeSn, at 1.7 and 2.6 times the measured."}, "caution": "Some of these results are doubtful; see the notes after them.", "values": {"plasma_frequency_eV": null, "rms_fermi_velocity_1e5_m_per_s": null, "resistivity_times_mean_free_path_1e-16_ohm_m2": null}, "structure": {"cell": {"a": 5.303, "b": 9.185, "c": 7.049, "beta": 103.35}, "sites": [["Sn", "2a", 0, 0, 0], ["Sn", "2a", 0, 0.3326, 0], ["Ta", "2b", 0, 0.1632, 0.5], ["Ta", "2b", 0, 0.5016, 0.5], ["O", "4c", 0.0486, 0.3298, 0.3336], ["O", "4c", 0.1436, 0.0267, 0.3299], ["O", "4c", 0.1517, 0.6284, 0.3395]], "relaxed_in": "r²SCAN", "starting_structure": "a calculated one from the Alexandria database"}, "ground_state": {"method": "r²SCAN", "program": "dft", "energy_above_hull_meV_per_atom": 108, "magnetic_order": "none"}, "notes_on_the_results": {"notes": ["BoltzTraP2 interpolated the bands from 2555 irreducible k-points. The sums over the Fermi surface are at 300 K, without spin–orbit coupling. The plasma frequency is Drude's, unscreened. All electrons are taken to have one mean free path λ, which isn't calculated. Correlations that make electrons heavier are left out. The figures below failed a check, so they are only a guide, and aren't given as values.", "The plasma frequency is 0.38 eV along a, 0.34 along b and 0.05 normal to the ab plane, with a root mean square of 0.29. The root-mean-square velocity is 3.12 × 10⁵ m/s.", "The resistivity times λ is 1400 × 10⁻¹⁶ Ω m² along a, 1600 along b and 42000 normal to the ab plane, with a harmonic mean of 2300. A product of over 999 isn't given as a value, since it is only rough, and the k-mesh's noise can make it far too low.", "With under 0.02 states per eV and atom at the Fermi level the sums are unsure, since the k-meshes may miss or misjudge such small pockets of carriers. The valence and conduction bands overlap by next to nothing, if at all, so the number of carriers depends strongly on the temperature.", "A plasma frequency under 0.2 eV may be mostly the k-mesh's noise.", "The remaining notes are on the crystal's structure and ground state.", "The ground state's bands, in r²SCAN, touch or overlap only slightly, and that functional can close a real gap."]}, "run_times": {"this_property": ["r²SCAN single point with band energies, 8 runs (10 atoms, 300 k-points): from 13 s (bands at 140 k-points) to 35 s (bands at 1,277 k-points) on 16 vCPUs (AMD EPYC), summing to 3.0 min.", "BoltzTraP2, band interpolation and Boltzmann transport, 4 runs (10 atoms, 3 bands): from 2 s (140 irreducible k-points) to 28 s (2,555 irreducible k-points) on 4 vCPUs (Intel Xeon), summing to 36 s.", "Together these used 50 vCPU-minutes."]}}